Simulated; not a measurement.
{"series": "Guests making the same hops into vacancies of amorphous Ru₇₀Ta₃₀, in which only the guest changes", "guest": "Sb", "host": "amorphous Ru₇₀Ta₃₀", "what": "One Sb atom on a site of Ru, hopping into a vacancy of that site's element beside it. A real glass needn't diffuse by vacancies, which can close up, above all when it's warm.", "method": "Plane-wave PAW DFT in our DFT code, in neutral cells at the host's own lattice, with a Gaussian smearing of 0.1 eV and no vibrational terms. r²SCAN relaxed the atoms to about 0.025 eV/Å, and ran climbing-image elastic bands to 0.06, at the one k-point (¼, ¼, ¼) and without the program's default test that a top has only one unstable direction. Its energies are single points with a search for lower electronic states, on a shifted 2×2×2 mesh, with a smooth cutoff centred on 510 eV, and are extrapolated to no smearing. PBEsol and RPBE have the same structures, scaled to the host's volume in that functional, with no relaxation or search of their own, so a very low barrier can come out negative. They start from r²SCAN's state, or for a foreign guest from V to Ni afresh, with a moment on it.", "search": "The learned potential PET-MAD-S 1.6 tried 24 random vacancies, each with up to three of its nearest like atoms. 16 stayed open at both ends of a hop with a barrier, and each took its easiest such hop. r²SCAN ran 12 of them for the host's own atom, and these are among those that it confirmed. So they aren't a fair sample of all its sites, and probably favour that atom over a guest. A guest starts from that atom's band. The potential also relaxed three bowed paths for it, and r²SCAN ran the lowest that went another way, if that was about as low. Other neighbours' hops, and the vacancy's way back round the guest, weren't tried.", "definitions": "The substitution energy is that of exchanging a host atom for the guest, with both elements as reservoirs. It and the binding count from any lower state to which the host relaxed once its atom was put back (host_settled_by_eV). A vacancy's formation energy is against its own element too. The binding is positive where the guest makes the vacancy cheaper to form. The barrier is the path's top over its start. The activation over the host's own atom is the guest's barrier, less that atom's on the same hop and less the binding. An element's reference is its crystal, relaxed in each functional: rhombohedral Sb; hexagonal close-packed Ru. A rate is (kT/h) exp(−barrier/kT), with that prefactor assumed, for a guest that is already at the start. It ignores the hop back, and so is no rate of diffusion. Neighbours lie within 0.45 Å of the sum of the two covalent radii. Charges and volumes are Bader's, and are null where the program warned of unstable basins at or beside the guest, and for Be, whose charges proved erratic. Moments are Hirshfeld's, and in a host that is otherwise no magnet a small one on the cell alone may be an artefact. atoms_near lists those within 3.6 Å of the guest, by their x, y and z from it in Å. band is at the one k-point, and gives each image's distance of the guest from its start in Å, and its energy in eV. Of the other bands, an unfinished one was usually stopped as too high, so its top is no saddle, and one to no well ends under 0.05 eV below its top. band's_warnings are the program's own codes. estimated_change_at_a_relaxed_volume_eV comes from the pressures and the bulk modulus, and isn't included in any value.", "lab_check": "This missed its check. In 14 cases in glasses of metals alone, changes between guests in the main method's mean activation over the host's own atom were set against those in measured activation energies of diffusion (Hahn et al., 1987; Dörner and Mehrer, 1991; Sharma et al., 1994; Faupel et al., 2003). They were off by a mean of 0.28 eV, or 99% of their measured size, and 3 of the 6 over 0.3 eV had the right sign. No barrier, binding, substitution energy or vacancy's energy was checked by itself.", "known_errors": "Sites differ, and one guest's barriers in one host scatter by a median 60% of their mean. A missed path leaves a barrier too high. Twice as many bowed paths from another seed moved 48 barriers by a mean of 0.000 eV (0.0% of their mean size). Going from the one k-point to the mesh moved 1309 barriers of voids and vacancies by a mean of 0.05 eV (5% of their mean size), and a 3×3×3 mesh then moved 16 voids' barriers by a mean of 0.02 eV (1% of their mean size). VASP's r²SCAN, on the same structures, differed from 23 barriers by a mean of 0.005 eV (0.5% of their mean size). The test of a top's order left 13 voids' barriers unchanged, 12 of them in metallic glasses. Three more, in trial cells of nitrides, gave no comparison, as the repeat found a lower start. No larger cell was tried.", "the_host": {"cells": "3 periodic cells with no surface, chosen from four or five for a low energy and no strong Bragg peak, though so small a cell can be partly ordered or demixed. Learned potentials quenched them from the melt (NEP89, under 1 GPa, at about 100 K/ps; PET-MAD-S 1.6 at about 60 K/ps). The learned PET-MAD-S 1.6 annealed each briefly and kept whichever of 460 or more local disturbances, swaps of unlike atoms among them, lowered it, and r²SCAN relaxed it to about zero stress. Such a glass can still settle further, and a deposited film can be more porous, less pure or crystalline.", "atoms_in_a_cell": {"Ru": 70, "Ta": 30}, "in_r²SCAN_without_spin": {"density_g_cm3": 13.65, "one_cell's_rough_bulk_modulus_GPa": 280, "states_at_the_Fermi_level_per_eV_and_atom": 0.82, "mean_Bader_charges_e": {"Ru": -0.55, "Ta": 1.28}}}, "over_the_hops": {"on_Ru_sites": {"substitution_energy_eV": {"count": 4, "mean": {"r²SCAN": 0.55, "PBEsol": 0.44, "RPBE": 0.61}, "r²SCAN's_range": [0.3, 0.85], "r²SCAN's_standard_error": 0.11, "methods'_agreement_beyond_0.05_eV": {"on_each_member's_sign": {"agree": 4, "disagree": 0}, "on_each_pair's_order": {"agree": 5, "disagree": 0, "too_close_to_tell": 1}}}, "binding_to_the_vacancy_eV": {"count": 2, "mean": {"r²SCAN": 0.58, "PBEsol": 0.6, "RPBE": 0.55}, "r²SCAN's_range": [0.52, 0.64], "r²SCAN's_standard_error": 0.06, "methods'_agreement_beyond_0.05_eV": {"on_each_member's_sign": {"agree": 2, "disagree": 0}, "on_each_pair's_order": {"agree": 1, "disagree": 0}}}, "barrier_eV": {"count": 2, "mean": {"r²SCAN": 0.36, "PBEsol": 0.2, "RPBE": 0.23}, "r²SCAN's_range": [0.13, 0.58], "r²SCAN's_standard_error": 0.23, "methods'_agreement_beyond_0.05_eV": {"on_each_member's_sign": {"agree": 1, "disagree": 1}, "on_each_pair's_order": {"agree": 1, "disagree": 0}}}, "activation_over_the_host's_own_atom_eV": {"count": 2, "mean": {"r²SCAN": -0.93, "PBEsol": -0.97, "RPBE": -0.91}, "r²SCAN's_range": [-1.2, -0.67], "r²SCAN's_standard_error": 0.27, "methods'_agreement_beyond_0.05_eV": {"on_each_member's_sign": {"agree": 2, "disagree": 0}, "on_each_pair's_order": {"agree": 1, "disagree": 0}}}}}, "hops": [{"hop": 1, "cell": 1, "between_sites_of": "Ru", "no_barrier": "The guest hardly rests at its start, as its path rises by under 0.05 eV, on the band or in the single points.", "no_binding": "The pair falls from its start with hardly any barrier, so that is no resting place.", "substitution_energy_eV": {"r²SCAN": 0.53, "PBEsol": 0.45, "RPBE": 0.6}, "barrier_of_the_host's_own_atom_eV": {"r²SCAN": 0.1, "PBEsol": 0.12, "RPBE": 0.08}, "vacancy's_formation_energy_with_no_guest_eV": {"r²SCAN": 2.26, "PBEsol": 2.39, "RPBE": 2.13}, "in_r²SCAN": {"with_no_vacancy": {"distance_from_the_site_Å": 0.2, "neighbours": {"Ru": {"count": 7, "shortest_Å": 2.57, "mean_Å": 2.76}, "Ta": {"count": 5, "shortest_Å": 2.86, "mean_Å": 3.06}}, "charge_e": -0.02, "volume_Å³": 17.8, "moment_μB": 0.0}, "at_the_start": {"neighbours": {"Ru": {"count": 5, "shortest_Å": 2.57, "mean_Å": 2.76}, "Ta": {"count": 5, "shortest_Å": 2.89, "mean_Å": 3.06}}, "charge_e": -0.15, "volume_Å³": 20.7, "moment_μB": 0.0, "atoms_near": "Ru 2.51 -0.48 -0.24; Ru -2.15 1.28 0.61; Ru -2.39 -0.25 -1.47; Ta -2.05 -1.70 1.12; Ru -0.58 0.56 2.79; Ru -0.52 1.83 -2.22; Ta 1.51 2.42 -0.74; Ta 0.33 -2.95 -0.69; Ta 2.08 1.24 2.02; Ta -0.45 -1.09 -3.04; Ru 2.11 0.56 -2.57"}}}, {"hop": 2, "cell": 1, "between_sites_of": "Ru", "barrier_eV": {"r²SCAN": 0.58, "PBEsol": 0.49, "RPBE": 0.48}, "end_over_start_eV": {"r²SCAN": 0.07, "PBEsol": 0.08, "RPBE": 0.07}, "substitution_energy_eV": {"r²SCAN": 0.3, "PBEsol": 0.14, "RPBE": 0.34}, "binding_to_the_vacancy_eV": {"r²SCAN": 0.52, "PBEsol": 0.51, "RPBE": 0.48}, "activation_over_the_host's_own_atom_eV": {"r²SCAN": -0.67, "PBEsol": -0.61, "RPBE": -0.61}, "barrier_of_the_host's_own_atom_eV": {"r²SCAN": 0.73, "PBEsol": 0.59, "RPBE": 0.6}, "vacancy's_formation_energy_with_no_guest_eV": {"r²SCAN": 1.23, "PBEsol": 1.34, "RPBE": 1.17}, "log10_of_the_hop's_rate_per_s": {"100 °C": {"r²SCAN": 5.0, "PBEsol": 6.3, "RPBE": 6.4, "spread": 1.4}, "400 °C": {"r²SCAN": 8.8, "PBEsol": 9.5, "RPBE": 9.6, "spread": 0.8}}, "in_r²SCAN": {"with_no_vacancy": {"distance_from_the_site_Å": 0.2, "neighbours": {"Ru": {"count": 7, "shortest_Å": 2.59, "mean_Å": 2.78}, "Ta": {"count": 4, "shortest_Å": 2.76, "mean_Å": 2.98}}, "charge_e": 0.01, "volume_Å³": 17.8, "moment_μB": 0.0}, "at_the_start": {"neighbours": {"Ru": {"count": 8, "shortest_Å": 2.69, "mean_Å": 2.9}, "Ta": {"count": 4, "shortest_Å": 2.75, "mean_Å": 2.98}}, "charge_e": -0.07, "volume_Å³": 19.6, "moment_μB": 0.0, "atoms_near": "Ru -1.07 1.83 1.66; Ru 1.98 -1.59 1.01; Ta -2.28 -1.01 -1.15; Ru -0.72 0.50 -2.66; Ta 1.57 1.72 1.58; Ru 1.91 -1.25 -1.66; Ru -2.22 -0.62 1.68; Ru 0.16 -2.87 -0.61; Ru 3.00 0.67 -0.27; Ta 1.56 1.57 -2.27; Ta -0.39 -2.42 2.06; Ru 0.18 -0.15 3.25"}, "at_the_top": {"neighbours": {"Ru": {"count": 4, "shortest_Å": 2.58, "mean_Å": 2.77}, "Ta": {"count": 4, "shortest_Å": 2.79, "mean_Å": 2.92}}, "charge_e": -0.08, "volume_Å³": 20.8, "moment_μB": 0.0, "atoms_near": "Ru -0.68 0.94 2.30; Ru -0.27 -0.49 -2.55; Ta 2.00 0.27 1.92; Ta -1.67 -2.10 -0.96; Ru -2.80 0.47 0.75; Ru -1.63 -1.64 1.87; Ta -2.27 1.28 -1.51; Ta 2.04 0.62 -2.17; Ru 2.16 -2.04 -1.48; Ru -1.68 2.91 0.77; Ru 2.35 2.49 -0.45; Ru 0.80 3.04 1.62; Ru 3.56 -0.22 -0.21; Ru 0.01 3.46 -0.97"}, "moving_most_across_the_top": "the guest", "at_the_end": {"neighbours": {"Ru": {"count": 7, "shortest_Å": 2.58, "mean_Å": 2.8}, "Ta": {"count": 4, "shortest_Å": 2.87, "mean_Å": 3.03}}, "charge_e": 0.02, "volume_Å³": 19.4, "moment_μB": 0.0}, "jump_Å": 2.07, "neighbours_left_behind": 7, "other_atoms_that_moved_over_1_Å": [], "band": [[0.0, 0.0], [0.0, 0.04], [0.1, 0.11], [0.1, 0.13], [0.3, 0.22], [0.7, 0.47], [1.1, 0.56], [1.4, 0.49], [1.7, 0.22], [2.0, 0.05], [2.1, 0.03]], "moved_with_spin": false, "rise_in_the_cell's_pressure_from_start_to_top_GPa": 0.19, "estimated_change_at_a_relaxed_volume_eV": {"barrier": 0.0}}}, {"hop": 3, "cell": 2, "between_sites_of": "Ru", "barrier_eV": {"r²SCAN": 0.13, "PBEsol": -0.09, "RPBE": -0.01}, "end_over_start_eV": {"r²SCAN": -0.69, "PBEsol": -0.82, "RPBE": -0.71}, "substitution_energy_eV": {"r²SCAN": 0.52, "PBEsol": 0.39, "RPBE": 0.57}, "binding_to_the_vacancy_eV": {"r²SCAN": 0.64, "PBEsol": 0.68, "RPBE": 0.62}, "activation_over_the_host's_own_atom_eV": {"r²SCAN": -1.2, "PBEsol": -1.33, "RPBE": -1.21}, "barrier_of_the_host's_own_atom_eV": {"r²SCAN": 0.7, "PBEsol": 0.56, "RPBE": 0.57}, "vacancy's_formation_energy_with_no_guest_eV": {"r²SCAN": 2.41, "PBEsol": 2.62, "RPBE": 2.3}, "log10_of_the_hop's_rate_per_s": {"100 °C": {"r²SCAN": 11.1, "PBEsol": 12.9, "RPBE": 12.9, "spread": 1.8}, "400 °C": {"r²SCAN": 12.2, "PBEsol": 13.1, "RPBE": 13.1, "spread": 0.9}}, "in_r²SCAN": {"with_no_vacancy": {"distance_from_the_site_Å": 0.1, "neighbours": {"Ru": {"count": 8, "shortest_Å": 2.55, "mean_Å": 2.66}, "Ta": {"count": 4, "shortest_Å": 2.79, "mean_Å": 3.19}}, "charge_e": 0.14, "volume_Å³": 16.5, "moment_μB": 0.0}, "at_the_start": {"neighbours": {"Ru": {"count": 8, "shortest_Å": 2.55, "mean_Å": 2.79}, "Ta": {"count": 3, "shortest_Å": 2.83, "mean_Å": 3.07}}, "charge_e": 0.1, "volume_Å³": 18.3, "moment_μB": 0.0, "atoms_near": "Ru -0.87 -1.92 -1.44; Ru -1.47 -0.51 2.06; Ru -0.31 2.16 1.54; Ru 1.24 -1.29 2.00; Ru 1.37 -0.56 -2.25; Ru 2.83 -0.10 0.01; Ta 1.49 2.22 -0.93; Ta -1.04 0.93 -2.67; Ru 1.68 -2.56 -0.37; Ru -1.02 2.88 -0.87; Ta -0.68 -3.15 0.94; Ta 2.40 1.46 2.21"}, "at_the_top": {"neighbours": {"Ru": {"count": 6, "shortest_Å": 2.5, "mean_Å": 2.8}, "Ta": {"count": 3, "shortest_Å": 2.83, "mean_Å": 3.05}}, "charge_e": 0.03, "volume_Å³": 20.3, "moment_μB": 0.0, "atoms_near": "Ru -0.35 -2.08 -1.35; Ru -0.91 -0.60 2.34; Ru 0.27 1.92 1.76; Ru 1.87 -0.65 -2.01; Ta 1.90 1.97 -0.71; Ta -0.59 0.51 -2.85; Ru 1.74 -1.28 2.12; Ru -2.44 -2.10 0.59; Ta -0.18 -3.13 1.18; Ru 2.09 -2.61 -0.20; Ru 3.39 -0.28 0.19; Ru -2.37 2.28 1.10; Ru -0.27 3.49 -0.01; Ta -2.80 -1.35 -1.78"}, "moving_most_across_the_top": "the guest", "at_the_end": {"neighbours": {"Ru": {"count": 7, "shortest_Å": 2.64, "mean_Å": 2.8}, "Ta": {"count": 4, "shortest_Å": 2.82, "mean_Å": 3.05}}, "charge_e": -0.07, "volume_Å³": 19.7, "moment_μB": 0.0}, "jump_Å": 1.74, "neighbours_left_behind": 5, "other_atoms_that_moved_over_1_Å": ["Ru 1.0"], "band": [[0.0, 0.0], [0.0, 0.1], [0.1, 0.09], [0.1, 0.05], [0.1, 0.06], [0.5, 0.14], [0.8, 0.05], [1.2, -0.24], [1.6, -0.49], [1.7, -0.56], [1.7, -0.58]], "moved_with_spin": false, "rise_in_the_cell's_pressure_from_start_to_top_GPa": -0.04, "estimated_change_at_a_relaxed_volume_eV": {"barrier": 0.0}}}, {"hop": 4, "cell": 3, "between_sites_of": "Ru", "no_barrier": "From both sites the guest relaxed to within 1 Å of one place, so it makes no hop between them.", "no_binding": "The guest's places with and without the vacancy are 2.5 Å apart, so the difference between two sites would count as binding.", "doubts": ["At the start, the guest lies over 1 Å from its place in the hop of the host's own atom."], "substitution_energy_eV": {"r²SCAN": 0.85, "PBEsol": 0.79, "RPBE": 0.92}, "barrier_of_the_host's_own_atom_eV": {"r²SCAN": 0.39, "PBEsol": 0.33, "RPBE": 0.33}, "vacancy's_formation_energy_with_no_guest_eV": {"r²SCAN": 1.48, "PBEsol": 1.52, "RPBE": 1.36}, "in_r²SCAN": {"with_no_vacancy": {"distance_from_the_site_Å": 0.1, "neighbours": {"Ru": {"count": 6, "shortest_Å": 2.57, "mean_Å": 2.66}, "Ta": {"count": 5, "shortest_Å": 2.69, "mean_Å": 2.91}}, "charge_e": -0.14, "volume_Å³": 17.5, "moment_μB": 0.0}, "at_the_start": {"neighbours": {"Ru": {"count": 5, "shortest_Å": 2.59, "mean_Å": 2.71}, "Ta": {"count": 5, "shortest_Å": 2.85, "mean_Å": 3.01}}, "charge_e": -0.23, "volume_Å³": 20.1, "moment_μB": 0.0, "atoms_near": "Ru -0.14 -0.65 -2.51; Ru 1.44 -1.78 1.31; Ru 0.52 2.66 0.08; Ru -1.31 -1.92 1.41; Ta 2.43 1.13 0.98; Ta -2.47 -0.76 -1.26; Ru 2.16 -1.46 -1.24; Ta -1.46 2.11 -1.47; Ta -1.63 1.77 1.79; Ru 0.21 -3.13 -1.02; Ta 0.62 -0.25 3.32"}}}], "run_times": ["r²SCAN relaxations and elastic bands in our DFT code, for a hop into a vacancy, 3 runs (99 atoms): 30 to 74 s each on one H200.", "searches for lower electronic states, and single points in r²SCAN, PBEsol and RPBE, in our DFT code, 6 runs (99 to 100 atoms): 44 to 164 s each on one H200.", "a search for paths on the learned potential PET-MAD-S 1.6, 4 runs (99 atoms): 74 to 630 s each on 4 vCPUs (AMD EPYC).", "r²SCAN relaxations and elastic bands in our DFT code, for a hop into a vacancy, 5 runs (99 atoms): 22 to 44 s each on one H100.", "searches for lower electronic states, and single points in r²SCAN, PBEsol and RPBE, in our DFT code, 9 runs (99 to 100 atoms): 48 to 146 s each on one H100.", "r²SCAN relaxations in our DFT code, of a guest on the host's site, 4 runs (100 atoms): 237 to 426 s each on 8 vCPUs (AMD EPYC 9755).", "r²SCAN relaxation of an element's crystal in our DFT code, 2 runs (2 atoms): 12 to 18 s each on 8 vCPUs (AMD EPYC).", "PBEsol relaxation of an element's crystal in our DFT code, 2 runs (2 atoms): 9 to 12 s each on 8 vCPUs (AMD EPYC).", "RPBE relaxation of an element's crystal in our DFT code, 2 runs (2 atoms): 8 to 16 s each on 8 vCPUs (AMD EPYC)."]}